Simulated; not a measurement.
{"title": "Diffusion of Li through ordered Ti₂CN, by Ti vacancies", "series": ["Guests in ordered Ti₂CN, on the Ti site", "Li in conducting nitrides, on a metal's site"], "method": "Plane-wave PAW DFT in our DFT code, in a neutral periodic cell of the ideal crystal, of fixed size, at 0 K, with no zero-point energy or spin–orbit coupling. The learned potential PET-OMat-S 1.0 proposed starting structures, and gives none of the values. r²SCAN relaxed them with quicker settings: a 2×2×2 k-mesh, a smearing of 0.2 eV, coarser grids, larger cores for a host's late metals, and plane waves that fade out around 390 eV. r²SCAN's energies are single points at those structures, on a 6×6×6 mesh (interpolated from a coarser one) with that cutoff at 510 eV and a search for lower electronic and magnetic states, and are extrapolated from a smearing of 0.1 eV to none. PBEsol, RPBE and optB86b-vdW gave single points on the coarse mesh, with spin only where r²SCAN has moments and with those structures stretched to each one's own lattice, and take r²SCAN's correction for the mesh.", "search": "The potential found 30 forms and tried 101 paths between them. r²SCAN then made 18 relaxations, screened the saddles that could matter by single points, and made 9 climbing-image elastic bands, from bent starts. No saddle's vibrations were calculated. The search allows one vacancy, within 5.4 Å of the guest, and at most one host atom on a wrong site, so it leaves out clusters of vacancies. This is diffusion through the perfect lattice, while in a real film grain boundaries are often much faster.", "definitions": "The migration barrier is the highest saddle of the lowest path found on which the guest can travel without end, over the defect's lowest form. The pair has to travel as a whole, so the vacancy must also get round the guest, or leave it and come back. A binding energy is positive where the two attract. The activation energies are the highest saddle over the lone guest on its site, with and without the cost of making the vacancy, and hold at low temperature while few guests are paired. But where a vacancy costs less than the binding energy, most guests on these sites are paired in equilibrium, so the one with equilibrium vacancies counts from the pair, and equals the migration barrier. Clusters aren't allowed for. A guest that prefers another sort of site has to pay that difference too. A removed host atom joins its own pure element (hexagonal close-packed Ti; diamond; N₂ gas), so energies for different sites aren't for one equilibrium. A relaxation volume is by how much the defect would swell the crystal at a fixed shape (which the bulk modulus also assumes), and directions are on the conventional cell's three axes.", "known_errors": "Against measurements, the main method's activation energies with equilibrium vacancies, taken at a pure element's chemical potential or midway between the two and not at these records' narrower limits, were 51% off on average (2.25 eV, and at worst 101% too high, for Mo in MoSi₂) for 10 cases in TiC, ZrC, NbC, NiAl, MoSi₂, TiSi₂, CoSi₂ and TiN, and 9 were too high. That misses our mark for the values. The other functionals erred alike. The cell's size and the search's limits explain a part. The rest, which wasn't tested, is probably that real samples are off stoichiometry, and diffuse by clusters of defects or along boundaries. So diffusion in a real film may be many decades faster. The barrier wasn't checked apart from the other terms. In tests, a final mesh 1.6 times as dense moved 9 barriers by 0.01 eV on average (0.4% of their size, and 0.03 eV at most), and 21 vacancies' formation energies by 0.03 eV on average (1.4% of their size, and 0.13 eV at most). Cells of twice the size moved 14 barriers by 0.09 eV on average (3.0% of their size, and 0.39 eV at most), and 12 vacancies' formation energies by 0.07 eV on average (2.3% of their size, and 0.29 eV at most). VASP in our DFT code's place moved 7 barriers by 0.01 eV on average (0.3% of their size, and 0.02 eV at most), and 4 vacancies' formation energies by 0.01 eV on average (0.3% of their size, and 0.02 eV at most). The search can miss a lower path or form. Of 53 routes that a test searched again, twice as hard and with other potentials, 4 ended with a saddle or a resting form over 0.1 eV lower, and 2 with one that much higher, by up to 23% of the barrier. Binding energies are less sure in proportion. The denser mesh moved 7 of them by 0.03 eV on average (9% of their size, and 0.06 eV at most), and the larger cells moved 10 by 0.04 eV (10%, and 0.14 eV at most).", "host": {"name": "ordered Ti₂CN", "structure": "rock salt with C and N in the γ-LiFeO₂ order, as a model of the random alloy", "space_group": "I4_1/amd (141)", "r²SCAN lattice constants, Å": [4.272, 4.272, 8.582], "r²SCAN bulk modulus, GPa": 280, "supercell": "128 sites, at least 12.08 Å from their images", "formation energy, eV per atom": {"r²SCAN": -1.54, "PBEsol": -1.47, "RPBE": -1.24, "optB86b-vdW": -1.49}, "r²SCAN mean Bader charges, e": {"Ti": 1.83, "C": -1.9, "N": -1.76}}, "values": {"migration barrier, eV": {"r²SCAN": 3.71, "PBEsol": 3.89, "RPBE": 3.48, "optB86b-vdW": 3.77}, "vacancy's formation energy, eV": {"against pure Ti": {"r²SCAN": 5.65, "PBEsol": 6.03, "RPBE": 5.2, "optB86b-vdW": 5.8}}, "activation energy with equilibrium vacancies, eV": {"against pure Ti": {"r²SCAN": 9.48, "PBEsol": 10.04, "RPBE": 8.8, "optB86b-vdW": 9.69}}, "binding energy of the lowest pair, eV": {"r²SCAN": -0.12, "PBEsol": -0.12, "RPBE": -0.12, "optB86b-vdW": -0.12}, "activation energy at a fixed concentration of vacancies, eV": {"r²SCAN": 3.83, "PBEsol": 4.01, "RPBE": 3.6, "optB86b-vdW": 3.89}, "r²SCAN binding energy of a pair 5.25 Å apart, partly with the quicker settings, eV": -0.11, "the path's highest hop that moves the guest": {"in which": "the guest moves 2.86 Å", "its top over the lowest pair, eV": {"r²SCAN": 1.79, "PBEsol": 1.84, "RPBE": 1.66, "optB86b-vdW": 1.8}}, "directions": "That barrier is for travel in all three dimensions.", "agreement": "r²SCAN, PBEsol, RPBE and optB86b-vdW put the migration barrier from 3.48 to 3.89 eV, a spread of 11% of r²SCAN's value."}, "rates": {"about": "Each is log₁₀ of a rate in s⁻¹, as ν exp(−E/kT) with that functional's energy. ν is 6.4 THz, the frequency in a sine-shaped well of the limiting hop's r²SCAN height, length and mass. That leaves out the entropy and the number of equivalent hops, which can add two or more decades, and an error of 0.1 eV is 0.75 decades at 400 °C.", "one pair's passages over the highest saddle": {"100 °C": {"r²SCAN": -37.3, "PBEsol": -39.8, "RPBE": -34.2, "optB86b-vdW": -38.1}, "400 °C": {"r²SCAN": -15.0, "PBEsol": -16.3, "RPBE": -13.3, "optB86b-vdW": -15.4}, "800 °C": {"r²SCAN": -4.6, "PBEsol": -5.5, "RPBE": -3.5, "optB86b-vdW": -4.9}}}, "the lowest form, in r²SCAN": {"form": "The guest is on a site of Ti, 0.04 Å from its centre. Empty site: Ti (5.2 Å from the guest).", "guest's nearest atoms' distances, Å": {"C": [2.18, 2.18, 2.23], "N": [2.18, 2.21, 2.21]}, "guest's Bader charge, e": 0.88, "guest's Bader volume, Å³": 2.7, "guest's moment, μB": 0.0, "relaxation volume, Å³": -2.5, "atoms around the guest (x y z from it, Å)": "C -0.01 2.18 0.02; N -0.01 -0.01 -2.18; C -0.01 -2.18 0.02; N 2.21 0.00 0.01; N -2.21 -0.01 0.02; C -0.01 0.00 2.23; Ti -0.02 2.11 -2.09; Ti -0.01 -2.12 -2.09; Ti 2.11 -2.10 0.00; Ti -0.01 2.11 2.10; Ti -2.11 0.00 -2.11; Ti -0.01 -2.12 2.11; Ti -2.13 2.10 0.00; Ti -2.13 -2.11 0.00; Ti 2.14 2.11 -0.04; Ti 2.10 0.01 2.15; Ti 2.15 0.03 -2.11; Ti -2.12 0.00 2.16"}, "the highest saddle, in r²SCAN": {"on a hop in which": "an atom of Ti moves 2.85 Å", "that atom's nearest atoms' distances, Å": {"C": [1.86, 2.05], "N": [1.9, 2.26]}, "guest's nearest atoms' distances, Å": {"N": [2.03, 2.06, 2.31], "C": [2.04, 2.36, 2.44], "Ti": [2.45]}, "guest's Bader charge, e": 0.86, "guest's Bader volume, Å³": 2.7, "guest's moment, μB": 0.0, "relaxation volume, Å³": 3.1, "atoms around the guest (x y z from it, Å)": "N 0.16 0.17 -2.02; C 0.16 -2.03 0.18; N -2.05 0.17 0.17; N 2.29 0.17 0.31; C 0.24 0.17 2.34; C -0.02 2.44 -0.03; Ti 1.05 1.76 1.33; Ti 0.17 -1.97 -1.93; Ti -1.94 0.17 -1.97; Ti -1.96 -1.96 0.17; Ti 2.25 0.23 -1.90; Ti -1.89 0.25 2.29; Ti 2.27 -1.94 0.18; Ti 0.15 -1.96 2.28; Ti 0.18 2.30 -1.97; Ti -1.99 2.29 0.18; C -1.96 -1.98 -1.96; Ti 2.42 0.00 2.44"}, "path": {"about": "Energies here are r²SCAN's with the quicker settings, over form A, which is the lowest with the final ones. These hops can be repeated without end, and each round advances the guest by 3.02 Å along [1 1 0] on average.", "forms": {"A": {"energy, eV": 0.0, "form": "The guest is on a site of Ti, 0.04 Å from its centre. Empty site: Ti (5.2 Å from the guest)."}, "B": {"energy, eV": 0.34, "form": "The guest is on a site of Ti, 0.06 Å from its centre. Empty site: Ti (3.0 Å from the guest)."}, "C": {"energy, eV": 0.38, "form": "The guest is on a site of Ti, 0.09 Å from its centre. Empty site: Ti (2.9 Å from the guest)."}, "D": {"energy, eV": 0.37, "form": "The guest is on a site of Ti, 0.03 Å from its centre. Empty site: Ti (3.0 Å from the guest)."}}, "hops": [{"from": "B", "to": "C", "in which": "an atom of Ti moves 2.84 Å", "top, eV": 3.24}, {"from": "C", "to": "D", "in which": "an atom of Ti moves 2.85 Å", "top, eV": 3.7}, {"from": "D", "to": "C", "in which": "an atom of Ti moves 2.85 Å", "top, eV": 3.7}, {"from": "C", "to": "C", "in which": "the guest moves 2.86 Å", "top, eV": 1.78}, {"from": "C", "to": "B", "in which": "an atom of Ti moves 2.84 Å", "top, eV": 3.24}]}, "run_times": ["r²SCAN relaxation of the perfect supercell, in our DFT code (128 atoms): 63 s on 16 vCPUs (AMD EPYC).", "r²SCAN single points at the full cutoff, on the fine mesh with a search for lower electronic states, and on the coarse mesh, in our DFT code, 2 runs (127 to 128 atoms): 909 to 1,407 s each on 16 vCPUs (AMD EPYC).", "single points in PBEsol, RPBE, optB86b-vdW, in our DFT code, 2 runs (127 to 128 atoms): 143 to 156 s each on 8 vCPUs (AMD EPYC).", "relaxations of a reference crystal or molecule in each functional, in our DFT code, 10 runs (2 to 8 atoms): 4 to 119 s each on 8 vCPUs (AMD EPYC).", "a search for forms and paths with the learned potential PET-OMat-S 1.0, which only proposes structures (127 atoms): 797 s on 8 vCPUs (AMD EPYC).", "a stretch of the search for the lowest path, which is many r²SCAN relaxations and elastic bands, in our DFT code (127 atoms): 200 s on one H100.", "r²SCAN single points at the full cutoff, on the fine mesh with a search for lower electronic states, and on the coarse mesh, in our DFT code, 6 runs (127 to 128 atoms): 37 to 44 s each on one H100.", "single points in PBEsol, RPBE, optB86b-vdW, in our DFT code, 2 runs (127 to 128 atoms): 12 to 49 s each on one H100.", "a search for single sites' forms with the learned potential PET-OMat-S 1.0, which only proposes structures, 2 runs (127 to 128 atoms): 92 to 212 s each on 4 vCPUs (AMD EPYC, Intel Xeon).", "r²SCAN relaxations of one site, in our DFT code, 2 runs (127 to 128 atoms): 85 to 420 s each on 8 vCPUs (AMD EPYC)."]}